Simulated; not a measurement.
{"step": "CH2N* → CH2* + N*", "face": "ZrSi₂(021)", "about": "Part of a network of reactions for the thermal atomic layer deposition of ZrSi2 on itself. The slab was cut from the crystal at rev-vdW-DF2's lattice (a = 3.698, b = 14.789, c = 3.674 Å), and is 8.9 Å thick, with its lowest 56% of atoms held and Si outermost. In rev-vdW-DF2 it had the lowest surface energy, by only 2.8%, of 36 endings of 9 low-index faces that aren't polar, each in its smallest cell, at chemical potentials midway between those of the film's equilibria with its two neighbouring solids. In rev-vdW-DF2's tests of this slab with Cl, CO and an adatom, a finer k-mesh than the energies' moved an energy of adsorption by up to 0.02 eV (1.3%), a wider cell (where the site was the same) by 0.03 eV (2.3%), and more held layers by 0.10 eV (7.1%), where the percentages are of those energies' mean size. By rev-vdW-DF2's static energies this ending would take up more Si even at the film's Si-poor limit, so a lone fragment here binds to a face that would probably be partly covered.", "method": "Plane-wave PAW DFT in our DFT code. rev-vdW-DF2 made the structures and vibrations, from starts that learned potentials proposed, and r²SCAN+rVV10, optB88-vdW and RPBE are single points on those structures. optB88-vdW is close kin to rev-vdW-DF2, so their agreement shows little, and RPBE has no dispersion, so it binds large fragments too weakly. A star marks what is adsorbed. Each fragment is alone in its cell on a clean face, where a film that grows is crowded and rough. Energies are electronic, with no zero-point energy unless they say so. The slab is Zr18Si36, with its lowest 30 atoms held, in a cell of 0.92 nm² by 25 Å, with a dipole correction. Its k-mesh is 2×2 shifted for structures and 3×3 for energies, which are extrapolated from a Gaussian smearing of 0.2 eV. Each energy had a search for lower electronic states. rev-vdW-DF2's also tested for a magnet, and the other methods have spin only where it found one. Wavenumbers are with the slab held still, so by the reduced mass the stretch of a bond to one of its atoms is too low, by up to about half where that atom is much the lighter. Reactants and products are each at their lowest found, and apart, from runs that aren't among those timed here. Atoms count as bonded within 1.22 times the sum of their covalent radii plus 0.1 Å, and hollows of different stacking aren't told apart.", "search": "The learned potential PET-MAD began 18 scans and 40 guesses with the bonds half made, and refined the lowest, which it also tried at 24 other places. Another learned potential climbed from 32 copies of the lowest tops. DFT tried 1 of the lowest paths, and a lower one may exist. Moves between sites and conformers are taken to be faster than the step. One calculator jumped between all these structures, which is the likely cause of any warning on its trajectory's energy.", "known_errors": ["Against 15 barriers of small molecules on Ru, Rh, Ir and NiAl, derived from measurements (three are those of functionals that match molecular beams, one of them RPBE), the mean absolute error was 0.41 eV (46% of the mean size) in rev-vdW-DF2, 0.50 (55%) in r²SCAN+rVV10, 0.35 (39%) in optB88-vdW and 0.16 (18%) in RPBE. On average rev-vdW-DF2 put the 7 from the gas 0.56 eV (77%) too low, the 5 splittings on the surface 0.29 eV (31%) too low and the 3 recombinations 0.28 eV (22%) too high. In rev-vdW-DF2, 29 differences between them of over 0.2 eV (0.87 on average) were 58% off, and 86% had the right sign. So rev-vdW-DF2 missed our pass mark (0.2 eV and 25%, with differences under 50% off and 85% right in sign). RPBE met it. Trends between faces are barely tested. No measured case had a halogen, a precursor or a large ligand, or was on Mo or a silicide.", "A random 162 steps were searched again on PET-MAD alone, about three times as hard and from another seed. In rev-vdW-DF2 its top was over 0.1 eV lower (about 14% of a typical barrier) in 24, and that much higher in 11. Only 10 of the lower ones were converged saddles that lead to the products, and those were at most 0.5 eV lower.", "As a test of the program alone, VASP made r²SCAN+rVV10 single points on the same structures for 1099 steps of smaller fragments without spin. Its barriers differed from our DFT code's by a mean 0.004 eV (0.6% of their mean size), and by at most 0.03."], "outcome": "The top is a saddle that was converged on DFT's forces, with a negative curvature along its mode. DFT relaxations from its two sides gave the structures before and after it. Those could stop at 0.05 eV/Å, so either may be a shelf and no true minimum.", "top_above_the_reactants_eV": {"rev-vdW-DF2": 0.83, "r²SCAN+rVV10": 0.83, "optB88-vdW": 0.79, "RPBE": 0.81, "range": "0.04 eV, 5% of their mean size (0.04 eV without RPBE)"}, "reaction_energy_eV": {"rev-vdW-DF2": -0.5, "r²SCAN+rVV10": -0.66, "optB88-vdW": -0.57, "RPBE": -0.52, "range": "0.16 eV, 28% of their mean size (0.16 eV without RPBE)", "signs": "agree"}, "rates": {"about": "By transition-state theory, at kT/h over the highest in free energy of the top and the two sides, with no tunnelling, diffusion or count of equivalent paths. Where two fragments meet, a constant is per site, and is to be multiplied by both coverages. The adsorbate's atoms vibrate harmonically on a rigid slab, with imaginary modes and those under 50 cm⁻¹ raised to that, which understates the entropy of what is loosely bound.", "°C": [200, 300, 400], "forward": {"rev-vdW-DF2_zero_point_change_to_the_top_eV": -0.08, "rev-vdW-DF2_prefactor_over_the_top_at_300_°C_per_s": "7.1e+12", "log10_rate_constant_per_s": {"rev-vdW-DF2": [4.8, 6.3, 7.3], "r²SCAN+rVV10": [4.8, 6.2, 7.3], "optB88-vdW": [5.2, 6.6, 7.6], "RPBE": [5.0, 6.4, 7.4], "range": [0.4, 0.4, 0.3], "range_without_RPBE": [0.4, 0.4, 0.3]}}, "backward": {"rev-vdW-DF2_zero_point_change_to_the_top_eV": 0.0, "rev-vdW-DF2_prefactor_over_the_top_at_300_°C_per_s": "4.6e+12", "log10_rate_constant_per_s": {"rev-vdW-DF2": [-1.5, 1.0, 2.7], "r²SCAN+rVV10": [-3.3, -0.5, 1.5], "optB88-vdW": [-1.9, 0.7, 2.5], "RPBE": [-1.6, 0.9, 2.7], "range": [1.8, 1.5, 1.2], "range_without_RPBE": [1.8, 1.5, 1.2]}}}, "in_rev-vdW-DF2": {"apart": {"CH2N*": "C to 1 Zr; N to 1 Si and 2 Zr", "CH2*": "C to 1 Si and 1 Zr", "N*": "N to 2 Si and 2 Zr"}, "along_the_path": {"before": {"eV_against_the_top_on_the_structures_mesh": -0.82, "parting_C1–N4_Å": 1.37, "bonded": "C to 1 Zr; N to 1 Si and 2 Zr"}, "top": {"eV_against_the_top_on_the_structures_mesh": 0.0, "parting_C1–N4_Å": 1.99, "bonded": "C to 1 Si and 1 Zr; N to 1 Si and 2 Zr"}, "after": {"eV_against_the_top_on_the_structures_mesh": -0.7, "parting_C1–N4_Å": 2.91, "bonded": "C to 1 Si and 1 Zr; N to 1 Si and 2 Zr"}}, "at_the_top": {"bonds_to_the_slab_Å": {"C1–Si(s)": [1.93], "C1–Zr(s)": [2.45], "N4–Si(s)": [1.79], "N4–Zr(s)": [2.2, 2.22]}, "own_bonds_Å": {"C1–H2": 1.1, "C1–H3": 1.09}, "bader_charge_e": -2.12, "bader_charges_e": {"C1": -0.73, "H2": 0.06, "H3": 0.1, "N4": -1.54}, "work_function_eV": {"clean": 4.95, "with_it": 4.62}, "d_band_centre_of_the_bonded_atoms_when_clean_eV": 1.31, "largest_move_of_a_slab_atom_Å": 0.23, "wavenumbers_cm-1": "447i 223 328 363 468 521 589 839 920 1297 2983 3077", "structure_Å": "C1 0.00 0.00 0.87; H2 -0.83 -0.36 1.50; H3 0.78 0.48 1.47; N4 -0.55 1.83 0.32; Zr(s) -1.39 0.38 -1.12; Si(s) 0.85 -1.14 -0.44; Zr(s) 0.58 3.22 -0.99; Si(s) -2.03 2.82 0.20"}}, "run_times": ["a search for a fragment's poses with the learned potential PET-MAD (58 atoms): 108 s on 16 vCPUs (AMD EPYC).", "a search for a step's saddles with the learned potential PET-MAD (58 atoms): 406 s on 16 vCPUs (Intel Xeon).", "rev-vdW-DF2 search for a saddle and its ends in our DFT code, with the learned potential PET-MAD choosing the steps (58 atoms): 170 s on 16 vCPUs (AMD EPYC).", "rev-vdW-DF2 relaxation of a slab in our DFT code (54 atoms): 18 s on 16 vCPUs (AMD EPYC).", "rev-vdW-DF2 single point on a slab in our DFT code, with a search for lower electronic states, 3 runs (54 to 58 atoms): 11 to 196 s each on 16 vCPUs (AMD EPYC).", "r²SCAN+rVV10 single point on a slab in our DFT code, with a search for lower electronic states, 2 runs (54 to 58 atoms): 55 to 105 s each on 16 vCPUs (AMD EPYC, Intel Xeon).", "optB88-vdW single point on a slab in our DFT code, with a search for lower electronic states, 2 runs (54 to 58 atoms): 50 to 59 s each on 16 vCPUs (Intel Xeon).", "RPBE single point on a slab in our DFT code, with a search for lower electronic states, 2 runs (54 to 58 atoms): 16 to 39 s each on 16 vCPUs (AMD EPYC, Intel Xeon).", "searches for saddles and their ends with a learned potential, and not DFT (58 atoms): 15 s on one shared H100.", "rev-vdW-DF2 force constants of an adsorbate by finite differences in our DFT code (58 atoms): 242 s on 16 vCPUs (AMD EPYC)."]}